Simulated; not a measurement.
{"formula": "SrSiO3", "space_group": "P2_1/c", "property": "point defect", "of": {"defect": "Mn on Sr's site", "site": ["Sr", "4e", 0.2565, 0.5907, 0.3404]}, "method": {"name": "r²SCAN supercell at one k-point, searched from several starting structures in PBEsol, relaxed in VASP, given its energies by single points in our DFT code, corrected for its size, and set against HSE06's band edges", "program": "VASP 6.6.1 for the supercells' structures, with our DFT code for their energies, our DFT code for the band edges and the permittivity, and pydefect 0.10.1 for the correction", "known_error": "Twenty-nine levels of Ti to Cu, nearly all in tetrahedral semiconductors, were 0.2 eV from measured ones on average, but both in gaps of over 3.5 eV were 0.8 too high; formation energies were 0.5 eV off for Schottky and Frenkel pairs, nearly all in halides, and a like calculation of neutral oxygen vacancies was 0.8 eV off. Those tests were made without one rule that is used here: a carrier that lies mostly on two atoms is counted as deep, however far they are from the defect. All those tests but the oxygen vacancies' had VASP's energies for the supercells, and not our DFT code's. The cells weren't relaxed again in our DFT code, which would usually change the energies only slightly. A capture's relaxation and emission peak are more sensitive to that."}, "notes": ["Charges from +3 to −3 were calculated, in a supercell of 80 atoms whose images lie 9.6 Å apart. There, at one mean-value k-point, away from Γ, VASP relaxed 47 defect structures with PBEsol, and then, with r²SCAN, the best at each charge that the defect held. A relaxation stops, often at its first step in the second functional, once it is predicted to gain under 4 meV more in the first or 8 meV in the second, and that gain is counted. One that runs out of steps may have up to 50 meV left. The size correction (after Kumagai and Oba) uses a static permittivity of 7.5 to 10.2 by axis.", "The remaining notes are on the crystal's structure and ground state.", "The measured crystal that matches it was made under high pressure, and may be only metastable at normal pressure.", "A real form can lie above another if it is made at high pressure or temperature. DFT can also misrank two forms, as r²SCAN puts rutile above anatase, and hcp Co above bcc.", "The gap in r²SCAN is typically 20 to 30% too narrow, by our tests."], "caution": "Some of these results are doubtful; see the notes after them.", "values": {"host_band_gap_eV": 6.51, "stable_charges": [2, 1, 0, -2], "further_charges_may_be_stable": true, "transition_levels": [{"charges": "+2/+1", "above_valence_band_eV": 0.44, "below_conduction_band_eV": 6.06}, {"charges": "+1/0", "above_valence_band_eV": 1.87, "below_conduction_band_eV": 4.64}, {"charges": "0/-2", "above_valence_band_eV": 5.57, "below_conduction_band_eV": 0.94}], "formation_energy_with_fermi_level_at_valence_band_top_eV": {"+2": -1.22, "+1": -0.78, "0": 1.09, "-1": 7.18, "-2": 12.23, "-3": null}, "formation_energy_with_fermi_level_in_mid_gap_eV": 1.09, "growth_for_these_energies": {"favours_the_defect": "most", "chemical_potentials_from_elements_at_0_K_eV": {"Mn": -0.09, "Sr": -3.07}, "in_equilibrium_with": ["solid SiO₂ from the Materials Project", "solid Sr₂MnSi₂O₇ from the Materials Project"]}, "unpaired_electrons": {"+2": 3, "+1": 4, "0": 5, "-2": 5}, "capture_of_a_carrier": {"charge_before": 1, "captures": "electron", "zero_phonon_line_eV": 4.64, "relaxation_energy_eV": 1.66, "mean_phonon_energy_meV": 71, "huang_rhys_factor": 23.3, "classical_barrier_to_nonradiative_capture_eV": 1.34, "emission_peak_if_radiative_eV": 2.98, "emission_width_at_300_K_eV": 0.86}}, "structure": {"cell": {"a": 7.476, "b": 6.079, "c": 13.487, "beta": 117}, "sites": [["Sr", "4e", 0.2151, 0.0994, 0.1256], ["Sr", "4e", 0.2565, 0.5907, 0.3404], ["Si", "4e", 0.1586, 0.0881, 0.4081], ["Si", "4e", 0.4505, 0.6498, 0.1183], ["O", "4e", 0.0122, 0.6163, 0.8529], ["O", "4e", 0.0564, 0.176, 0.8997], ["O", "4e", 0.3072, 0.0898, 0.3441], ["O", "4e", 0.318, 0.0596, 0.5422], ["O", "4e", 0.3979, 0.629, 0.5471], ["O", "4e", 0.4333, 0.6737, 0.2312]], "relaxed_in": "r²SCAN", "starting_structure": "a measured one from the Crystallography Open Database"}, "ground_state": {"method": "r²SCAN", "program": "our DFT code", "energy_above_hull_meV_per_atom": 26, "magnetic_order": "none"}, "notes_on_the_results": {"notes": ["Those differ slightly, which adds to the error of any difference between the runs, and can by itself fail a check.", "Aligned by the mean electrostatic potential, HSE06's valence-band top lies 0.81 eV below r²SCAN's, and its conduction-band bottom 0.22 eV above r²SCAN's, whose gap is 5.48 eV with the supercell's settings. Unless it is said below, a deep level stays put while those edges move, so its depth changes by that edge's shift.", "The formation energies and levels are from single points in our DFT code with r²SCAN, at the same k-point, on the structures that VASP relaxed: the perfect cell's and the defect's at charges of +3, +2, +1, 0, −1, −2 and −3. The elements' energies are our DFT code's too, as the chemical potentials are. The structures, the spins, the orbitals that decide which states count and the relaxation that follows a capture are VASP's. So are r²SCAN's own gap and band edges above, and the energy by which the perfect crystal traps a carrier, which therefore compares only roughly with the energies here.", "The level (0/−2) takes more than one electron at once (negative U), and there the charge −1 lies 0.52 eV higher. It isn't clear whether one of its orbitals shifts with a band edge from r²SCAN to HSE06, which leaves its level (+3/+2) unsettled.", "At a charge of +3, with two unpaired electrons and 72% of the atoms' spin on one Mn, it has 5 O at 1.81 to 2.83 Å, where Sr had 6 O at 2.44 to 2.77 Å (of which 1 O is now 3.09 Å away), and lies 0.8 Å off the site, and 2 O atoms have moved 0.7 to 0.8 Å towards the defect's site. At a charge of +2, with three unpaired electrons and 92% of the atoms' spin on one Mn, it has 5 O at 1.88 to 2.16 Å, where Sr had 6 O at 2.44 to 2.77 Å (of which 1 O is now 3.38 Å away), and lies 0.6 Å off the site, and 2 O atoms have moved 0.8 to 1.0 Å towards the defect's site. At a charge of +1, with four unpaired electrons and 97% of the atoms' spin on one Mn, it has 4 O at 1.89 to 2.07 Å, where Sr had 6 O at 2.44 to 2.77 Å (of which 2 O are now 2.82 to 3.39 Å away), and lies 0.7 Å off the site, and one O atom has moved 0.8 Å towards the defect's site. At a charge of 0, with five unpaired electrons and 97% of the atoms' spin on one Mn, it has 5 O at 2.10 to 2.49 Å, where Sr had 6 O at 2.44 to 2.77 Å (of which 1 O is now 3.22 Å away), and lies 0.4 Å off the site. At a charge of −2, with five unpaired electrons and 95% of the atoms' spin on one Mn, it has 3 O at 2.07 to 2.27 Å, where Sr had 6 O at 2.44 to 2.77 Å (of which 3 O are now 2.84 to 3.37 Å away), and lies 0.4 Å off the site, and one Si atom has moved 1.1 Å towards the defect's site.", "At a charge of +1 the defect can capture an electron from the conduction-band bottom, which frees 4.64 eV. The atoms then move, by 4.7 amu^½ Å in mass-weighted distance, and give 1.66 eV to phonons, so the emission peaks at 2.98 eV. Of that relaxation, 0.43 eV is the correction for the cell's size, mostly for the ions' polarisation beyond it. The motion and its forces are only those within the cell. By the forces that set off that motion, the phonons' mean energy is 71 meV, and so the Huang–Rhys factor is 23. That makes the band 0.81 eV wide at half its height in the cold, and 0.86 eV at 300 K. The two states' parabolas cross 1.3 eV up, which is the classical barrier to capture without light. Any error in HSE06's gap passes into these energies. Stiff modes rule the phonons' mean energy, so the Huang–Rhys factor is a lower bound. This isn't the light of a transition within Mn's own d or f shells, which wasn't calculated. The electron is taken from its band's edge, though by this method it first traps itself in this crystal, by perhaps 0.17 eV, which would lower the zero-phonon line by as much. In our tests in GaN, this method's emission peaks were 0.15 to 0.9 eV too low.", "At a charge of +3 at least one starting structure didn't settle, or rearranged the whole cell, and is left out. It didn't settle on every site, so a lower one may have been missed. Where Mn has a partly filled d or f shell, its levels are less sure, since r²SCAN misplaces such a shell. At a charge of +3 a state with four unpaired electrons lay lowest in PBEsol, but had some of its charge in a band. So the one that was kept, with two unpaired electrons, may be an excited state, and that charge more stable than it seems. For the charge of +3, one hole has 61% of its orbital on two atoms, led by one of the host's O atoms 2.5 Å from the defect. So it is counted as deep, and isn't moved with the valence-band top. Its level is fairly near that band, though, and it may really follow part of that move.", "The energy at a charge of +3 turns on whether one of its orbitals shifts with a band edge from r²SCAN to HSE06, so neither that nor its levels are settled. Whether a charge more positive than +2 is stable isn't known, since that turns on an energy that this method can't give.", "These numbers aren't settled, and are only for information. With the Fermi level at the valence-band top, the formation energy came out at −1.41 eV at a charge of +3. Counted from the valence-band top, the runs put the level (+3/+2) at 0.19 eV.", "O₂ is taken as no richer than at 1000 K and 1 bar, and all else is at 0 K. With the Fermi level less than 0.78 eV above the valence-band top, or near enough to the conduction-band bottom, its energy may be below zero, and if so it would form until it had pushed the Fermi level back.", "The level (+2/+1) lies inside r²SCAN's own valence band, and would leave the gap if it moved with that edge to HSE06's. By this method, the last hole at a charge of +2 is bound hardly more deeply, if at all, than one that traps itself in the perfect crystal, which gains 1.01 eV with its self-interaction avoided. So it may belong or pass to the host, and that charge may not be stable. Only the nearest neighbours are listed, so longer bonds may be left out. HSE06 often makes so wide a gap too narrow, by a few tenths of an eV or, in the widest, by over 2 eV, so levels may lie further from one edge or both than is given, and one just inside the true gap may be missed. The edges' error also passes into the formation energies of charged states, and of those with a shallow or localised carrier.", "At one or more charges, the potentials at the distant atoms, on which the correction for the supercell's size is aligned, disagree among themselves. So that correction is unusually uncertain there, and the values that it's likeliest to spoil aren't given.", "The remaining notes are on the crystal's structure and ground state.", "The crystal lies 26 meV per atom above another structure of this formula, a measured one (COD 2006166) in space group C2/c."]}, "run_times": {"this_property": ["Our DFT code, r²SCAN single point (40 atoms, 18 k-points): 12 s on 4 vCPUs (AMD EPYC 9R45).", "Our DFT code, HSE06 single point with band energies (40 atoms, 12 k-points, bands at 1 k-point): 93 s on 16 vCPUs (Intel Xeon).", "Our DFT code, r²SCAN single point with band energies (40 atoms, 36 k-points, bands at 4 k-points): 27 s on 4 vCPUs (Intel Xeon 6975P-C).", "Our DFT code, r²SCAN DFPT Γ-point phonons, permittivity and Born charges with their ground state (40 atoms, 18 k-points, further k-points of its own for the field's response): 2.2 min on 16 vCPUs (AMD EPYC).", "pydefect, finite-size charge corrections, 48 runs: 2 to 5 s each on 4 vCPUs, summing to 2.0 min.", "Our DFT code, r²SCAN single point, 8 runs (80 atoms, 1 k-point): from 35 s to 2.3 min (spin-polarised, charged cell) on 4 vCPUs (Intel Xeon), summing to 15 min.", "Its runs, timed or not, include those on the perfect crystal, and any on an element, but not those behind its hull of competing phases."]}}